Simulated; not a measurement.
{"molecule": "AgCl(N2)", "what": "How chloro(dinitrogen)silver ionises, takes up an electron and breaks into ions, in the gas", "formula": "AgClN2", "ligands": {"N2": "dinitrogen"}, "about": "Each species is calculated as one molecule in vacuum, in its lowest form found. Molecules are chosen to fill series, and some have never been made.", "series": ["The ions of MCl(N2), in the gas", "The ions of AgClL (L neutral), in the gas", "Ions by the loss of Cl from MCl(N2), in the gas", "Ions by the loss of Cl from AgClL (L neutral), in the gas", "Ions by the loss of N2 from MCl(N2), in the gas", "Ions by the loss of L from AgClL (L neutral), in the gas"], "method": {"program": "PySCF 2.15.1, with density fitting. Our own code converges most of its orbitals, by direct minimisation, moves the atoms, and does some of its sums in a faster order.", "structures": "Relaxed in ωB97X-D3(BJ) and def2-TZVP (def2-SVP on C and H past 12 atoms), with core potentials beyond Kr, and with diffuse s and p functions for an anion. Differences of its forces gave the harmonic vibrations. Hirshfeld's charges and spins rest on spherical, spin-restricted Hartree–Fock atoms in their ground configurations, with fractional fillings.", "search": "A neutral's shapes, conformers and spins were searched with the learned potential OrbMol-v2, and then with DFT. Each ion was relaxed in its likely spins, first in def2-SVP, from the neutral's structure, from forms that the potential proposed and, with up to 8 atoms, from stretched and bent ones. It's the lowest form that any start reached, even if its bonds changed. Other isomers weren't searched for, and may lie lower. For AgCl(N2)⁻, a low form with other bonds that the search had passed over was then tried in ωB97M-V. Whatever its spin, such a further form is given only if, with the shared terms, it's over 0.05 eV below the first in ωB97M-V, and below it in another functional too.", "energies": "Differences of single points on those structures, with all electrons and scalar relativity (X2C), in x2c-TZVPPall with diffuse s, p and d functions (on H, x2c-TZVPall with a diffuse s). Each electronic state is the lowest found in ωB97X-D3(BJ), and the other methods start from it. Open shells are unrestricted, and so is a singlet where that was found to lower it. The main method is ωB97M-V, whose VV10 term is added after convergence, and B2GP-PLYP is a double hybrid. Each species has the spin that is lowest in ωB97M-V, unless all three other functionals put another lower. PBE0, and r²SCAN more so, tend to spread a hole or an extra electron too widely, which makes such ions too stable. An anion counts only if it holds its electron, in ωB97M-V and at its own structure, since the energy of one that doesn't depends on the basis.", "CCSD(T)": "On BHandHLYP's determinant of the same state, in x2c-QZVPPall with diffuse s to f functions (on H, x2c-TZVPPall with diffuse s and p). The empty orbitals are cut to the natural ones with fillings over about 10⁻⁴, and MP2 adds the rest. The valence is correlated, with the outer core of groups 1 to 12 and the filled d shell of groups 13 and 14. It isn't extrapolated to a complete basis.", "shared_terms": "Every method's value includes the same spin–orbit shift, from two-component X2C with Boettger's screening, in a split-valence basis, with 30% exact and 70% non-collinear Slater exchange, whose spin part is scaled where a transition metal's spin would otherwise change. In tests that scaling itself lowered a state by up to 0.14 eV (2% of an ionisation energy), and which states had it isn't recorded. The shift can also miss much of a degenerate level's lowering, which matters most in small radicals of heavy metals. Adiabatic values and thresholds are for 0 K, with the same unscaled zero-point energies. Vertical ones have none. An affinity is positive where the anion lies below the neutral.", "neutrals_whose_search_was_refined_in_PBE0-D3(BJ)_in_dft": ["AgCl(N2)", "AgCl", "N2"]}, "checks_against_measurements": ["On 24 measured vertical ionisation energies of transition metals' compounds (d⁰ and d¹⁰ halides and oxides, metallocenes and two carbonyls), ωB97M-V is off by a mean of 0.22 eV (2.3%), which passes the limit of 5% that was set beforehand, as do its trends. It had no case like this one, so this counts as unchecked.", "On 23 measured adiabatic ionisation energies of transition metals' compounds (small oxides, carbonyls, Cp compounds and three monofluorides), ωB97M-V is off by a mean of 0.22 eV (2.9%), which passes the limit of 5% that was set beforehand, as do its trends. It had no case like this one, so this counts as unchecked.", "On 36 measured adiabatic electron affinities of transition metals' compounds (mostly oxides and carbonyls, with only two halides), ωB97M-V is off by a mean of 0.20 eV (9.8%), which passes the limit of 12% that was set beforehand, as do its trends. It had no case like this one, so this counts as unchecked.", "On 14 measured vertical detachment energies (two thirds of them of metal halides' closed-shell anions), ωB97M-V is off by a mean of 0.13 eV (2.7%), but that is too few to judge. It gave no value for 1 more. Its mean signed error is -2.0%, and its largest is 0.22 eV. Its differences between related molecules are 17% off, and 5 of the 5 that are clearly not zero have the right sign. The other methods' mean errors are PBE0-D3(BJ) 11.1% on 14, r²SCAN-D4 15.0% on 14, B2GP-PLYP-D3(BJ) 5.4% on 14, CCSD(T) 1.2% on 14.", "On 16 measured thresholds of dissociative ionisation (of halomethanes, three hydrides and three carbonyls), ωB97M-V is off by a mean of 0.25 eV (2.1%), which passes the limit of 3% that was set beforehand, as do its trends. It had no case like this one, so this counts as unchecked.", "Vertical affinities and the other thresholds have no check of their own."], "check_of_the_search": "120 of these molecules, of up to 25 atoms, were drawn at random and calculated again from other starts, with twice the search. Of 63 main-group ones, 59 kept their ionisation energies and adiabatic affinity within 0.05 eV (about 0.5% of an ionisation energy), and in 1 a value changed by over 0.2 eV or only one search found the ion. Of 57 with a transition metal, 54 kept their ionisation energies and adiabatic affinity within 0.05 eV (about 0.5% of an ionisation energy), and in none a value changed by over 0.2 eV or only one search found the ion.", "check_in_a_second_code": "Psi4 1.11 repeated ωB97M-V's single points for 56 small molecules drawn at random, from its own first guess and with no search for the electronic state. Of 99 adiabatic ionisation energies and affinities, 88 agree within 0.02 eV (about 0.2% of an ionisation energy, or 1% of an affinity), and 9 differ by over 0.1 eV. In 8 of those Psi4's total energies are the higher, as they would be if it stopped in a higher state. The median difference is 0.3 meV. ", "doubts": ["Some of these results are doubtful; see the notes after them."], "ionisation": {"vertical_ionisation_energy": {"eV": {"ωB97M-V": 9.77, "PBE0-D3(BJ)": 9.76, "r²SCAN-D4": 9.8, "B2GP-PLYP-D3(BJ)": 9.78, "CCSD(T)": 9.82}, "agreement": "They agree on its sign, and span 0.06 eV (1% of ωB97M-V's).", "of_which_eV": {"spin–orbit": -0.05}}, "adiabatic_ionisation_energy": {"eV": {"ωB97M-V": 9.68, "PBE0-D3(BJ)": 9.72, "r²SCAN-D4": 9.81, "B2GP-PLYP-D3(BJ)": 9.72, "CCSD(T)": 9.76}, "agreement": "They agree on its sign, and span 0.13 eV (1% of ωB97M-V's).", "of_which_eV": {"zero-point": -0.01, "spin–orbit": -0.05}}, "the_ion's_relaxation_from_the_neutral's_structure_in_ωB97M-V_eV": -0.08, "the_orbital_that_is_emptied_in_ωB97M-V": {"percent_on": {"Cl 3p": 91, "Ag 4d": 7}, "rms_radius_Å": 1.4, "without_that_electron_it_is_a": "doublet"}}, "attachment": {"adiabatic_electron_affinity": {"the_ion_is": "loosely held pieces", "eV": {"ωB97M-V": 1.03, "PBE0-D3(BJ)": 1.07, "r²SCAN-D4": 1.04, "B2GP-PLYP-D3(BJ)": 1.02, "CCSD(T)": 1.07}, "agreement": "They agree on its sign, and span 0.05 eV (5% of ωB97M-V's).", "of_which_eV": {"zero-point": 0.04, "spin–orbit": 0.0}}, "anion's_vertical_detachment_energy": {"the_ion_is": "loosely held pieces", "eV": {"ωB97M-V": 1.56, "PBE0-D3(BJ)": 1.71, "r²SCAN-D4": 1.84, "B2GP-PLYP-D3(BJ)": 1.69, "CCSD(T)": 1.73}, "agreement": "They agree on its sign, and span 0.28 eV (18% of ωB97M-V's).", "of_which_eV": {"spin–orbit": 0.0}}, "the_extra_electron's_orbital_in_the_relaxed_anion_in_ωB97M-V": {"percent_on": {"Ag 5s": 75, "Cl 3p": 9, "beyond the free atoms' filled and partly filled shells": 13}, "rms_radius_Å": 2.3, "without_that_electron_it_is_a": "singlet"}, "notes": ["At the neutral's structure, AgCl(N2)⁻ isn't bound in these calculations, so no vertical affinity is given.", "AgCl(N2)⁻ has 1 stretched or broken Ag–N bond (4.07 Å). Without the long bond, its pieces are AgCl (Hirshfeld charge -0.96) and N2 (Hirshfeld charge -0.04).", "A spectrum is unlikely to show the adiabatic value, since that form is so unlike the neutral, and a barrier may lie between them.", "In the search's def2-SVP, the lowest form with the neutral's bonds is a doublet 0.1 eV higher, which may not be a minimum.", "With its dipole of 6.9 D in ωB97M-V, the neutral probably does hold an electron at its own structure, in a diffuse orbital, by up to a few tenths of an eV."]}, "breaking": {"a_threshold_is": "The least energy that an electron has to bring, for two parts at rest in their lowest forms. An ion can appear later than that, since no barrier or rate of breaking is calculated, and attachment happens only at the molecule's resonances, which aren't calculated either. A negative threshold means that the step gives out energy. To break a bond into neutrals or an ion pair, an electron usually has to excite the molecule first, which can take several eV more than the energy given. Only the breaks that are listed were calculated, and another, such as one within a ligand or the loss of H2 or HX, may need less.", "breaks": [{"parts": [{"species": "Ag(N2)", "name": "(dinitrogen)silver", "spins": {"Ag(N2)": "doublet", "Ag(N2)⁺": "singlet", "Ag(N2)⁻": "singlet"}, "in_ωB97M-V_eV": {"adiabatic ionisation energy, to Ag(N2)⁺ (rearranged)": 6.7, "adiabatic electron affinity": 1.12}, "notes": ["Ag(N2) has its N2 only loosely held, 3.4 Å from Ag at the nearest, with no true bond.", "Ag(N2)⁺ has 1 new Ag–N contact at a bonding distance (2.29 Å)."]}, {"species": "Cl", "name": "chlorine atom", "spins": {"Cl": "doublet", "Cl⁺": "triplet", "Cl⁻": "singlet"}, "in_ωB97M-V_eV": {"adiabatic ionisation energy": 12.99, "adiabatic electron affinity": 3.59}}], "thresholds": [{"bond dissociation energy at 0 K": "AgCl(N2) → Ag(N2) + Cl", "eV": {"ωB97M-V": 3.77, "PBE0-D3(BJ)": 3.63, "r²SCAN-D4": 3.85, "B2GP-PLYP-D3(BJ)": 3.64, "CCSD(T)": 3.67}, "agreement": "They agree on its sign, and span 0.22 eV (6% of ωB97M-V's).", "of_which_eV": {"zero-point": -0.06, "spin–orbit": -0.03}}, {"dissociative ionisation": "e⁻ + AgCl(N2) → Ag(N2)⁺ (rearranged) + Cl + 2 e⁻", "eV": {"ωB97M-V": 10.47, "PBE0-D3(BJ)": 10.65, "r²SCAN-D4": 10.95, "B2GP-PLYP-D3(BJ)": 10.57, "CCSD(T)": 10.6}, "agreement": "They agree on its sign, and span 0.48 eV (5% of ωB97M-V's).", "of_which_eV": {"zero-point": -0.04, "spin–orbit": -0.03}, "dissociation_energy_of_AgCl(N2)⁺_into_these_in_ωB97M-V_eV": 0.79}, {"dissociative ionisation": "e⁻ + AgCl(N2) → Ag(N2) + Cl⁺ + 2 e⁻", "eV": {"ωB97M-V": 16.76, "PBE0-D3(BJ)": 16.6, "r²SCAN-D4": 16.88, "B2GP-PLYP-D3(BJ)": 16.52, "CCSD(T)": 16.57}, "agreement": "They agree on its sign, and span 0.36 eV (2% of ωB97M-V's).", "of_which_eV": {"zero-point": -0.06, "spin–orbit": -0.01}, "dissociation_energy_of_AgCl(N2)⁺_into_these_in_ωB97M-V_eV": 7.07}, {"dissociative attachment": "e⁻ + AgCl(N2) → Ag(N2)⁻ + Cl", "eV": {"ωB97M-V": 2.65, "PBE0-D3(BJ)": 2.49, "r²SCAN-D4": 2.63, "B2GP-PLYP-D3(BJ)": 2.48, "CCSD(T)": 2.36}, "agreement": "They agree on its sign, and span 0.29 eV (11% of ωB97M-V's).", "of_which_eV": {"zero-point": -0.07, "spin–orbit": -0.03}, "dissociation_energy_of_AgCl(N2)⁻_into_these_in_ωB97M-V_eV": 3.68}, {"dissociative attachment": "e⁻ + AgCl(N2) → Ag(N2) + Cl⁻", "eV": {"ωB97M-V": 0.19, "PBE0-D3(BJ)": 0.11, "r²SCAN-D4": 0.28, "B2GP-PLYP-D3(BJ)": 0.13, "CCSD(T)": 0.15}, "agreement": "They agree on its sign, and span 0.17 eV (89% of ωB97M-V's).", "of_which_eV": {"zero-point": -0.06, "spin–orbit": 0.01}, "dissociation_energy_of_AgCl(N2)⁻_into_these_in_ωB97M-V_eV": 1.21}, {"ion pair": "e⁻ + AgCl(N2) → Ag(N2)⁺ (rearranged) + Cl⁻ + e⁻", "eV": {"ωB97M-V": 6.89, "PBE0-D3(BJ)": 7.13, "r²SCAN-D4": 7.38, "B2GP-PLYP-D3(BJ)": 7.06, "CCSD(T)": 7.07}, "agreement": "They agree on its sign, and span 0.49 eV (7% of ωB97M-V's).", "of_which_eV": {"zero-point": -0.04, "spin–orbit": 0.01}}]}, {"parts": [{"species": "AgCl", "name": "silver monochloride", "spins": {"AgCl": "singlet", "AgCl⁺": "doublet", "AgCl⁻": "doublet"}, "in_ωB97M-V_eV": {"adiabatic ionisation energy": 9.85, "adiabatic electron affinity": 1.42}}, {"species": "N2", "name": "nitrogen", "spins": {"N2": "singlet", "N2⁺": "doublet"}, "in_ωB97M-V_eV": {"adiabatic ionisation energy": 15.95}, "notes": ["No form of N2⁻ was found that holds its electron and lies less than 1 eV above N2, in ωB97X-D3(BJ) and without zero-point energy."]}], "thresholds": [{"bond dissociation energy at 0 K": "AgCl(N2) → AgCl + N2", "eV": {"ωB97M-V": 0.45, "PBE0-D3(BJ)": 0.54, "r²SCAN-D4": 0.69, "B2GP-PLYP-D3(BJ)": 0.57, "CCSD(T)": 0.55}, "agreement": "They agree on its sign, and span 0.24 eV (53% of ωB97M-V's).", "of_which_eV": {"zero-point": -0.05, "spin–orbit": 0.0}}, {"dissociative ionisation": "e⁻ + AgCl(N2) → AgCl⁺ + N2 + 2 e⁻", "eV": {"ωB97M-V": 10.3, "PBE0-D3(BJ)": 10.43, "r²SCAN-D4": 10.65, "B2GP-PLYP-D3(BJ)": 10.43, "CCSD(T)": 10.47}, "agreement": "They agree on its sign, and span 0.35 eV (3% of ωB97M-V's).", "of_which_eV": {"zero-point": -0.06, "spin–orbit": -0.04}, "dissociation_energy_of_AgCl(N2)⁺_into_these_in_ωB97M-V_eV": 0.61}, {"dissociative ionisation": "e⁻ + AgCl(N2) → AgCl + N2⁺ + 2 e⁻", "eV": {"ωB97M-V": 16.4, "PBE0-D3(BJ)": 16.27, "r²SCAN-D4": 16.25, "B2GP-PLYP-D3(BJ)": 16.14, "CCSD(T)": 16.1}, "agreement": "They agree on its sign, and span 0.30 eV (2% of ωB97M-V's).", "of_which_eV": {"zero-point": -0.06, "spin–orbit": 0.0}, "dissociation_energy_of_AgCl(N2)⁺_into_these_in_ωB97M-V_eV": 6.71}, {"dissociative attachment": "e⁻ + AgCl(N2) → AgCl⁻ + N2", "eV": {"ωB97M-V": -0.97, "PBE0-D3(BJ)": -1.01, "r²SCAN-D4": -0.98, "B2GP-PLYP-D3(BJ)": -0.96, "CCSD(T)": -1.0}, "agreement": "They agree on its sign, and span 0.05 eV (5% of ωB97M-V's).", "of_which_eV": {"zero-point": -0.06, "spin–orbit": 0.0}, "dissociation_energy_of_AgCl(N2)⁻_into_these_in_ωB97M-V_eV": 0.06}, {"ion pair": "e⁻ + AgCl(N2) → AgCl⁻ + N2⁺ + e⁻", "eV": {"ωB97M-V": 14.98, "PBE0-D3(BJ)": 14.72, "r²SCAN-D4": 14.58, "B2GP-PLYP-D3(BJ)": 14.61, "CCSD(T)": 14.55}, "agreement": "They agree on its sign, and span 0.43 eV (3% of ωB97M-V's).", "of_which_eV": {"zero-point": -0.07, "spin–orbit": 0.0}}]}], "notes": ["In ωB97M-V the lowest dissociative ionisation here is e⁻ + AgCl(N2) → AgCl⁺ + N2 + 2 e⁻, at 10.30 eV. It's the lowest in the other methods too.", "In ωB97M-V the lowest dissociative attachment here is e⁻ + AgCl(N2) → AgCl⁻ + N2, at -0.97 eV. It's the lowest in the other methods too."]}, "structures": [{"species": "AgCl(N2)", "spin": "singlet", "in_ωB97X-D3(BJ)": {"parts": [{"part": "Ag", "count": 1, "Hirshfeld_charge_e": 0.33}, {"part": "Cl", "count": 1, "distances_Å": {"Ag–Cl": 2.268}, "Hirshfeld_charge_e": -0.43}, {"part": "N2", "count": 1, "distances_Å": {"Ag–N": 2.146}, "Hirshfeld_charge_e": 0.11}], "angles_degrees": {"Cl–Ag–N": [179]}, "zero_point_energy_eV": 0.226, "harmonic_wavenumbers_cm⁻¹": "60 62 214 215 217 369 2502", "atoms_Å": "Ag 0.000 0.000 0.000; Cl -1.792 0.670 1.218; N 1.707 -0.614 -1.146; N 2.576 -0.922 -1.726"}}, {"species": "AgCl(N2)⁺", "spin": "doublet", "⟨S²⟩_in_ωB97M-V": 0.75, "starts_relaxed": {"by the learned potential": 18, "by DFT": 5}, "in_ωB97X-D3(BJ)": {"parts": [{"part": "Ag", "count": 1, "Hirshfeld_charge_e": 0.59, "Hirshfeld_spin": 0.06}, {"part": "Cl", "count": 1, "distances_Å": {"Ag–Cl": 2.406}, "Hirshfeld_charge_e": 0.24, "Hirshfeld_spin": 0.94}, {"part": "N2", "count": 1, "distances_Å": {"Ag–N": 2.219}, "Hirshfeld_charge_e": 0.17, "Hirshfeld_spin": 0.0}], "angles_degrees": {"Cl–Ag–N": [180]}, "zero_point_energy_eV": 0.211, "harmonic_wavenumbers_cm⁻¹": "34 44 182 185 192 247 2515", "atoms_Å": "Ag 0.000 0.000 0.000; Cl -0.080 -0.570 -2.336; N 0.079 0.532 2.153; N 0.118 0.797 3.208"}}, {"species": "AgCl(N2)⁻", "spin": "doublet", "⟨S²⟩_in_ωB97M-V": 0.75, "starts_relaxed": {"by the learned potential": 14, "by DFT": 6}, "in_ωB97X-D3(BJ)": {"parts": [{"part": "Ag", "count": 1, "Hirshfeld_charge_e": -0.36, "Hirshfeld_spin": 0.92}, {"part": "Cl", "count": 1, "distances_Å": {"Ag–Cl": 2.466}, "Hirshfeld_charge_e": -0.6, "Hirshfeld_spin": 0.07}, {"part": "N2", "count": 1, "distances_Å": {"Ag–N": 4.071}, "Hirshfeld_charge_e": -0.04, "Hirshfeld_spin": 0.01}], "angles_degrees": {"Cl–Ag–N": [63]}, "zero_point_energy_eV": 0.181, "harmonic_wavenumbers_cm⁻¹": "24 47 63 68 223 2496", "atoms_Å": "Ag 0.000 0.000 0.000; Cl 1.595 0.982 1.605; N 3.943 -0.859 -0.533; N 3.927 0.081 -1.086"}}], "notes_on_the_results": {"doubts": ["ωB97M-V is 0.44 eV from CCSD(T) for e⁻ + AgCl(N2) → AgCl⁻ + N2⁺ + e⁻, so the main value is unsure."]}, "run_times": ["ωB97X-D3(BJ) relaxations of a neutral species, with its vibrations, and its single points in four functionals and with spin–orbit coupling, and its ions at that structure, its Hartree–Fock orbitals and its dipole in small fields, in PySCF, 5 runs (1 to 4 atoms): 20 to 208 s each on 4 vCPUs (AMD EPYC).", "CCSD(T) in a quadruple-zeta basis, in PySCF, 5 runs (4 atoms): 142 to 397 s each on 16 vCPUs (AMD EPYC).", "search over the ions' shapes, conformers and spins, with the learned potential OrbMol-v2, 2 runs (3 to 4 atoms): 16 to 29 s each on 4 vCPUs (AMD EPYC).", "ωB97X-D3(BJ) relaxations of a cation, with its vibrations, and its single points in four functionals and with spin–orbit coupling, in PySCF, 5 runs (1 to 4 atoms): 14 to 331 s each on 4 vCPUs (AMD EPYC).", "ωB97X-D3(BJ) relaxations of an anion, with its vibrations, and its single points in four functionals and with spin–orbit coupling, in PySCF, 4 runs (1 to 4 atoms): 13 to 694 s each on 4 vCPUs (AMD EPYC).", "ωB97X-D3(BJ) relaxations of an anion, with a single point in ωB97M-V, in PySCF (4 atoms): 36 s on 4 vCPUs (AMD EPYC).", "search over shapes, conformers and spins, with the learned potential OrbMol-v2 (3 atoms): 14 s on 4 vCPUs (AMD EPYC).", "CCSD(T) in a quadruple-zeta basis, in PySCF, 9 runs (2 to 3 atoms): 38 to 219 s each on 8 vCPUs (AMD EPYC).", "CCSD(T) in a quadruple-zeta basis, in PySCF, 5 runs (1 to 2 atoms): 6 to 13 s each on 4 vCPUs (AMD EPYC).", "ωB97X-D3(BJ) relaxations of an anion, in PySCF (2 atoms): 14 s on 4 vCPUs (AMD EPYC)."]}